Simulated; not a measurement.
{"formula": "TaZn2Al", "space_group": "P4/mmm", "property": "Bader charges", "method": {"name": "r²SCAN, with Bader's analysis of the density", "program": "our DFT code", "known_error": "In our tests on over 100 crystals, our DFT code's and VASP's mean charges of an element differed by 0.01 e in the median, and by about 0.3 e at most, in perchlorates, where our DFT code's match a calculation with all the electrons."}, "notes": ["A Bader charge is not an oxidation state: in a salt it's usually smaller, and in an alloy it also counts how the atoms share the space.", "Our own script averages the atoms' charges, and gives any maximum of the density on a bond between two like atoms of a non-metal or metalloid to those atoms.", "Electrons between the atoms, as in an electride, count as an atom's unless the density has a maximum there.", "The values leave out spin–orbit coupling."], "structure": {"cell": {"a": 3.889, "c": 3.941}, "sites": [["Ta", "1a", 0, 0, 0], ["Zn", "2e", 0, 0.5, 0.5], ["Al", "1c", 0.5, 0.5, 0]], "relaxed_in": "r²SCAN", "starting_structure": "a calculated one, made by putting other elements into a structure from the Materials Project or the Crystallography Open Database and relaxing it with the learned potential PET-OMat"}, "values": {"mean_charges_e": {"Ta": 0.21, "Zn": -0.47, "Al": 0.73}, "mean_basin_volumes_Å3": {"Ta": 18.2, "Zn": 15.0, "Al": 11.3}}, "ground_state": {"method": "r²SCAN", "program": "our DFT code", "energy_above_hull_meV_per_atom": 43, "magnetic_order": "none"}, "run_times": {"this_property": ["Our DFT code, r²SCAN single point with Bader charges (4 atoms, 3,528 k-points): 18 s on 4 vCPUs (AMD EPYC)."]}}